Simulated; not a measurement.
{"formula": "CuAuSe2S2", "space_group": "P2_1/m", "property": "relaxed structure and formation energy", "method": {"name": "r²SCAN", "program": "dft", "known_error": "On compounds other than oxides and halides in our tests, it missed measured formation enthalpies by 0.06 eV per atom and volumes by 1.6% on average. Its competing phases and elements may have used one too. Put on one zero, their energies agreed within 0.13 meV per atom in nine of ten, but about one magnetic run in fifty ended in another state."}, "notes": ["A learned potential took the relaxation's first steps, and DFT finished it. No distortion of lower symmetry was looked for, except any that an order of spins or orbitals brings, so the crystal may be unstable against one.", "The values with spin–orbit coupling rest on a further run, with no atom moved. All the others leave it out.", "The hull is built from a list of measured and predicted phases of these elements, in the same method. Most of those were relaxed by a learned potential and then loosely by DFT, which in a few left the potential's cell as it was.", "In our tests the cohesive energies of 22 transition metals missed by 0.4 eV per atom on average, and a compound carries its elements' errors in proportion.", "A label such as S1 counts that element's sites, in the structure's order.", "The formation energy is relative to fcc Cu, fcc Au, trigonal Se and orthorhombic S₈.", "Our list of phases has no other structure of this formula, so none was compared.", "r²SCAN puts Cu's and Ag's filled d levels too high, so such a compound's gap is typically 0.6 to 1.1 eV too narrow, and can close."], "caution": "Some of these results are doubtful; see the notes after them.", "structure": {"cell": {"a": 4.376, "b": 7.243, "c": 7.947, "beta": 92.81}, "sites": [["Cu", "2e", 0.4926, 0.25, 0.34], ["Au", "2a", 0, 0, 0], ["Se", "4f", 0.1118, 0.5031, 0.3101], ["S", "2e", 0.5849, 0.25, 0.6278], ["S", "2e", 0.6802, 0.25, 0.0744]], "relaxed_in": "r²SCAN", "before_relaxation": {"source": "a calculated one from the Open Quantum Materials Database", "space_group": "P2_1/m", "cell": {"a": 4.371, "b": 7.293, "c": 8.015, "beta": 92.76}, "sites": [["Cu", "2e", 0.4978, 0.25, 0.3412], ["Au", "2a", 0, 0, 0], ["Se", "4f", 0.105, 0.5015, 0.3115], ["S", "2e", 0.5898, 0.25, 0.6276], ["S", "2e", 0.6786, 0.25, 0.0749]]}}, "values": {"formation_energy_eV_per_atom": -0.099, "energy_above_hull_meV_per_atom": 42, "cohesive_energy_eV_per_atom": 3.15, "band_gap_eV": 0.21, "gap_is_direct": false, "least_direct_gap_eV": 0.64, "density_g_per_cm3": 6.37, "volume_Å3_per_atom": 20.97, "magnetic_order": "none", "formation_energy_with_spin_orbit_eV_per_atom": -0.104, "band_gap_with_spin_orbit_eV": 0.23, "least_direct_gap_with_spin_orbit_eV": 0.66, "dimensions_of_bonding": 3, "is_polar": false, "nearest_neighbours_Å": {"Se–S": 2.27, "Cu–S": 2.3, "Au–S": 2.38}, "neighbours": {"Cu": "2 S at 2.30 Å and 4 Se (2 at 2.48 and 2 at 3.29 Å) [2 more Se at 3.67 Å]", "Au": "2 S at 2.38 Å and 2 Se at 2.49 Å [AuS₂Se₂ square, angles 81 to 99°]", "Se": "1 S at 2.27 Å, 2 Cu at 2.48 and 3.29 Å and 1 Au at 2.49 Å", "S1": "2 Se at 2.27 Å and 1 Cu at 2.30 Å", "S2": "1 Cu at 2.30 Å and 2 Au at 2.38 Å"}, "shortest_distances_of_other_pairs_Å": {"Au–Au": 3.62, "Cu–Au": 3.83}, "lowest_mixture_of_other_formulas": [{"formula": "AuSe", "space_group": "C2/m", "share_of_atoms": 0.333, "formation_energy_eV_per_atom": -0.132, "structure_is_from": "the Materials Project"}, {"formula": "CuS", "space_group": "R-3m", "share_of_atoms": 0.333, "formation_energy_eV_per_atom": -0.293, "structure_is_from": "our own calculations"}, {"formula": "S", "share_of_atoms": 0.167}, {"formula": "Se", "share_of_atoms": 0.167}], "energy_above_that_mixture_meV_per_atom": 42}, "notes_on_the_results": {"notes": ["With a gap as narrow as this crystal's, r²SCAN can put the wrong valley lowest, as it does in Ge.", "The CuS in the mixture lies 8 meV per atom below a measured form, which is in space group P6_3/mmc (COD 9009723).", "No moments survive from a start with parallel spins.", "The band gap is indirect, from a point near k = (0.5, 0, −0.43) to Γ. The least direct gap lies at a point near k = (0, 0.16, 0). Here k is in the reciprocal axes of the conventional cell."]}, "run_times": {"relaxation_and_ground_state": ["The learned potential PET-MAD, first guess at the structure, which DFT may not use (12 atoms): 19 s on 4 vCPUs (AMD EPYC).", "r²SCAN single point, 6 runs (12 atoms): from 11 s (54 k-points, light settings) to 36 s (192 k-points) on 4 vCPUs (AMD EPYC), summing to 2.1 min.", "r²SCAN relaxation (12 atoms, 84 k-points, 7 steps): 19 s on 16 vCPUs (AMD EPYC).", "r²SCAN single point with band energies (12 atoms, 90 k-points, bands at 175 k-points): 17 s on 16 vCPUs (AMD EPYC).", "r²SCAN single point with band energies, 3 runs (12 atoms, 90 k-points): from 20 s (bands at 9 k-points) to 27 s (bands at 29 k-points) on 4 vCPUs (AMD EPYC), summing to 68 s.", "r²SCAN+SOC single point with band energies (12 atoms, 54 k-points, bands at 17 k-points): 17 s on 16 vCPUs (AMD EPYC).", "Together these used 28 vCPU-minutes."]}}